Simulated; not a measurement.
{"formula": "MnNbO4", "space_group": "I-4m2", "property": "band gap", "method": {"name": "HSE06, without phonons or spin–orbit coupling", "program": "dft", "known_error": "In our tests on 44 magnetic insulators of 3d metals, HSE06 missed the measured gap, mostly an edge of absorption, by 0.7 eV on average, and was usually too wide."}, "notes": ["The least direct gap is taken within one spin.", "HSE06's band edges were sought on its k-mesh, at points where the ground state's bands lie at or near their edges, and where its own levels pointed to a narrower gap. So a place that symmetry doesn't fix is usually taken from those bands, and is only rough.", "HSE06 can hold up moments and open a false gap in a compound that is really a metal, as many with one d electron or a mixed valence are.", "Coordinates of k are in the reciprocal axes of the conventional cell.", "The remaining notes are on the crystal's structure and ground state.", "r²SCAN+U can choose the wrong magnetic order, or give one to a crystal that really has none."], "caution": "The crystal's structure or ground state is in some doubt; see the notes after the results.", "values": {"band_gap_eV": 1.4, "gap_type": "indirect", "valence_top_at": "zone-boundary point k = (0.5, 0.5, 0.5)", "conduction_bottom_at": "zone-boundary point k = (0, 0, 1)", "least_direct_gap_eV": 2.1, "least_direct_gap_at": "near k = (0.04, 0.04, 1)", "sizes_of_the_largest_moments_within_atomic_spheres_μB": {"Mn": 3.44}}, "structure": {"cell": {"a": 3.822, "c": 10.136}, "sites": [["Mn", "2a", 0, 0, 0], ["Nb", "2c", 0, 0.5, 0.25], ["O", "4e", 0, 0, 0.2155], ["O", "4f", 0, 0.5, 0.049]], "relaxed_in": "r²SCAN+U (U = 1.7 eV on Mn)", "starting_structure": "a calculated one from the Materials Project"}, "ground_state": {"method": "r²SCAN+U", "program": "dft", "energy_above_hull_meV_per_atom": 72, "band_gap_eV": 0.0, "magnetic_order": "ferromagnetic", "kind_of_order_is_decided_in_this_method": false}, "notes_on_the_results": {"notes": ["Both edges belong to the majority spin.", "The structure was relaxed as a metal's, since r²SCAN+U leaves it no gap.", "The remaining notes are on the crystal's structure and ground state.", "Another structure of this formula, one built by analogy in space group Cmmm, lies 52 meV per atom below the crystal.", "The magnetic order is undecided, since the lowest states are too close to rank with confidence.", "The gap depends on the order: in r²SCAN+U and on the same k-points, another state, with opposed spins and no net moment, has a gap of 0.20 eV.", "The Mn ions lie on a symmetry axis and, by a rough count from the net moment, may have their d level partly filled, and no run started from a Jahn–Teller distortion that alternates from ion to ion. So r²SCAN+U could have missed a gap that needs such a distortion, or an order of the orbitals or charges.", "The crystal comes out as a metal with its U, which suits insulators: a U favours moments, and an order of charges or orbitals that would open a gap can be missed."]}, "run_times": {"this_property": ["HSE06 single point with band energies, 4 runs (6 atoms, 243 k-points, spin-polarised): from 20 s (bands at 3 k-points) to 30 s (bands at 8 k-points) on 16 vCPUs (AMD EPYC), summing to 98 s."]}}